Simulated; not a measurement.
{"formula": "Sr2Ir2Sn", "space_group": "C2/c", "property": "optical response and colour of a metal", "method": {"name": "r²SCAN", "program": "dft", "known_error": "In our tests on 21 metals, its reflectance near 633 nm missed the measured one by 4 percentage points in the median, but by 19 to 28 in copper, TiN and AuAl₂, and in an earlier test by 38 in VN."}, "notes": ["The spectrum is that of independent particles, without local fields or spin–orbit coupling. The free electrons' damping isn't calculated, but taken as 0.1 eV. The transitions between bands are smeared by 0.1 eV, and their lifetimes, which would smooth peaks and dips, are left out.", "A reflectance is a flat surface's at normal incidence, and the colour is that of its mirror reflection in daylight. They and ε are means over polarisations. The film is free-standing and has that mean ε, and the sunlight is AM1.5G. The sphere is far smaller than the wavelength, and a value for a range is a mean over photon energy.", "The lowest plasmon is taken as the first energy at which ε₁ rises through zero with an ε₂ under 2, or under 5 if that zero is sharp. The strongest peak of energy loss can lie far higher. Over 8 eV ε₁ often grazes zero, so the plasmon can be many eV wide, and another zero could have counted. Its energy hasn't been tested against measurement."], "values": {"unscreened_plasma_energy_of_free_electrons_eV": 1.71, "least_unscreened_plasma_energy_over_polarisations_eV": 1.27, "polarisation_of_plasmon_and_onset": "in the direction in which the crystal conducts best", "lowest_plasmon_eV": 11.89, "interband_onset_eV": null, "reflectance_percent": {"450 nm": 46, "550 nm": 47, "633 nm": 44, "650 nm": 44}, "permittivity_at_633_nm": {"ε1": 7.0, "ε2": 16}, "interband_ε2": {"0.5 eV": 27, "0.75 eV": 24, "1 eV": 22, "1.25 eV": 18, "1.5 eV": 17, "2 eV": 16, "3 eV": 12, "5 eV": 5.3}, "colour_CIELAB": {"L*": 73, "a*": 0, "b*": 0, "C*": 0}, "sunlight_absorbed_by_an_opaque_piece_percent": 53, "daylight_through_a_10_nm_film_percent": 28, "width_of_hyperbolic_range_eV": 0.0, "absorption_of_a_small_sphere_in_water_um2_per_um3": {"400 to 700 nm": 14, "700 to 1350 nm": 5.3}, "mean_interband_ε2_from_800_to_2500_nm": 21}, "structure": {"cell": {"a": 10.237, "b": 6.14, "c": 8.073, "beta": 102.3}, "sites": [["Sr", "8f", 0.1459, 0.1376, 0.1421], ["Ir", "8f", 0.1445, 0.3451, 0.5086], ["Sn", "4e", 0, 0.5925, 0.25]], "relaxed_in": "r²SCAN", "starting_structure": "a calculated one from the Open Quantum Materials Database"}, "ground_state": {"method": "r²SCAN", "program": "dft", "energy_above_hull_meV_per_atom": 0, "magnetic_order": "none"}, "notes_on_the_results": {"notes": ["The free electrons' plasma energy is 1.71 eV (2.3 at 17° from c, 1.4 along b and 1.3 at 30° from a). The plasmon is given for light polarised in the direction in which the crystal conducts best. That polarisation's ε₁ first rises through zero at 0.63 eV, but with an ε₂ of 30 that is too damped to count as a plasmon. The lowest zero that is sharp, or has little loss, is the plasmon at 11.89 eV.", "For light polarised in the direction in which the crystal conducts best, the ε₂ of the transitions between bands is already over 1 at 0.3 eV, the lowest energy that is looked at, so no onset is given. A clear window, in which it stays under 1 just above the plasmon, is looked for only where the plasmon lies under 5 eV.", "At 633 nm, by axis, ε is 3.6 + 21i at 24° from a, 8.4 + 10i along b and 8.9 + 16i at 36° from c. Depending on the polarisation, the reflectance runs from 37 to 53%, a contrast of 16 points.", "The absorption of a small sphere of it in water has no strong, clear peak between 0.5 and 5 eV, but rises to 83 μm² per μm³ by 5 eV. The sphere's plasmon needs ε₁ near −3.5 and a small ε₂.", "From 2.13 eV to 4.11 eV, ε₁ is negative for one polarisation and positive for another, and that is the widest of several such stretches. But to count as hyperbolic it has to be larger in size than ε₂ in both, and no such range is 0.05 eV wide. Within that stretch it comes nearest at 3.04 eV, where ε is −4.5 + 12i at 38° from c and 4.2 + 11i along b."]}, "run_times": {"this_property": ["r²SCAN single point with independent-particle optics (10 atoms, 288 k-points, 144-point k-mesh for the optics, 178 bands, k·p interpolation between the k-points): 90 s on 16 vCPUs (AMD EPYC)."]}}